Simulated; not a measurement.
{"formula": "MnFe2NiN", "space_group": "P4/mmm", "property": "Bader charges", "method": {"name": "r²SCAN, with Bader's analysis of the density", "program": "our DFT code", "known_error": "In our tests on over 100 crystals, our DFT code's and VASP's mean charges of an element differed by 0.01 e in the median, and by about 0.3 e at most, in perchlorates, where our DFT code's match a calculation with all the electrons."}, "notes": ["A Bader charge is not an oxidation state: in a salt it's usually smaller, and in an alloy it also counts how the atoms share the space.", "Our own script averages the atoms' charges, and gives any maximum of the density on a bond between two like atoms of a non-metal or metalloid to those atoms.", "Electrons between the atoms, as in an electride, count as an atom's unless the density has a maximum there.", "The remaining notes are on the crystal's structure and ground state.", "r²SCAN can give a metal moments that are too large, or that the real one lacks, and can choose the wrong order."], "values": {"mean_charges_e": {"Mn": 0.82, "Fe": 0.62, "Ni": -0.47, "N": -1.6}, "mean_basin_volumes_Å3": {"Mn": 10.6, "Fe": 10.9, "Ni": 14.6, "N": 8.6}}, "structure": {"cell": {"a": 3.764, "c": 3.919}, "sites": [["Mn", "1a", 0, 0, 0], ["Fe", "2e", 0, 0.5, 0.5], ["Ni", "1c", 0.5, 0.5, 0], ["N", "1b", 0, 0, 0.5]], "relaxed_in": "r²SCAN", "starting_structure": "a calculated one from the Alexandria database"}, "ground_state": {"method": "r²SCAN", "program": "our DFT code", "energy_above_hull_meV_per_atom": 134, "magnetic_order": "ferromagnetic"}, "run_times": {"this_property": ["Our DFT code, r²SCAN single point with Bader charges (5 atoms, 1,568 k-points, spin-polarised): 49 s on 4 vCPUs (AMD EPYC)."]}}